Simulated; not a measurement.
{"formula": "BaPdGeSi2", "space_group": "I4mm", "property": "electric field gradients and quadrupole couplings", "method": {"name": "r²SCAN", "program": "dft", "known_error": "In our tests on 74 crystals, 83 quadrupole couplings of various elements lay typically 10% from the measured ones, and within 25% four times in five, though small ones can be far off."}, "notes": ["The gradients are for atoms at rest. Vzz is the tensor's principal value of largest size. A coupling is the size of eQVzz/h, for the isotope's tabulated quadrupole moment Q (Stone, IAEA, INDC(NDS)-0833, 2021)."], "caution": "Some of these results are doubtful; see the notes after them.", "structure": {"cell": {"a": 4.454, "c": 10.417}, "sites": [["Ba", "2a", 0, 0, 0], ["Pd", "2a", 0, 0, 0.3463], ["Ge", "2a", 0, 0, 0.6101], ["Si", "4b", 0, 0.5, 0.2468]], "relaxed_in": "r²SCAN", "starting_structure": "a calculated one from the Open Quantum Materials Database"}, "values": {"sites": {"Ba": {"Vzz_1e21_V_per_m2": 1.72, "asymmetry": 0.0, "Vzz_axis": "along c (towards a neighbouring Pd)", "isotope": "137Ba", "quadrupole_coupling_size_MHz": 9.81, "highest_NQR_line_MHz": 4.9}, "Pd": {"Vzz_1e21_V_per_m2": null}, "Ge": {"Vzz_1e21_V_per_m2": -4.45, "asymmetry": 0.0, "isotope": "73Ge", "quadrupole_coupling_size_MHz": 21.1, "highest_NQR_line_MHz": 3.51}, "Si": {"Vzz_1e21_V_per_m2": 4.48, "asymmetry": 0.45}}}, "ground_state": {"method": "r²SCAN", "program": "dft", "energy_above_hull_meV_per_atom": 54, "magnetic_order": "none"}, "notes_on_the_results": {"notes": ["In 10²¹ V/m², Vzz comes out as +0.54 (asymmetry 0.00) at Pd. That isn't given as a value, since it changes much with the k-points.", "At Ge and Si, a coarser mesh of k-points may change the gradient by up to a quarter, or by 0.04 × 10²¹ V/m² where it is small."]}, "run_times": {"this_property": ["r²SCAN single point with electric field gradients, 2 runs (5 atoms): 25 s (1,944 k-points) and 38 s (3,888 k-points) on 4 vCPUs (AMD EPYC)."]}}